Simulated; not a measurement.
{"formula": "CoIr", "space_group": "P2/m", "property": "plasma frequency and Fermi velocity", "method": {"name": "r²SCAN", "program": "The DFT code and BoltzTraP2 26.3.1", "known_error": "In our tests on 28 metals, its plasma frequencies missed the measured ones by 13% in the median and were mostly too high, most of all in the magnets Fe and FeSn, at 1.7 and 2.6 times the measured."}, "notes": ["BoltzTraP2 interpolated the bands from 3901 irreducible k-points. The sums over the Fermi surface are at 300 K, without spin–orbit coupling. The plasma frequency is Drude's, unscreened. All electrons are taken to have one mean free path λ, which isn't calculated. Correlations that make electrons heavier are left out.", "These are the figures of the magnetic order that is given, and can change much with that order.", "The remaining notes are on the crystal's structure and ground state.", "r²SCAN puts the magnetic metals Cr, Fe and Co too low in energy beside many of their compounds, so one that has been made can seem unstable, most of all where that element is among its competing phases.", "r²SCAN can give a metal moments that are too large, or that the real one lacks, and can choose the wrong order."], "caution": "The crystal's structure or ground state is in some doubt; see the notes after the results.", "structure": {"cell": {"a": 4.461, "b": 2.693, "c": 12.678, "beta": 95.58}, "sites": [["Co", "2m", 0.0952, 0, 0.25], ["Co", "2m", 0.1847, 0, 0.5819], ["Co", "2m", 0.2906, 0, 0.915], ["Ir", "2n", 0.2078, 0.5, 0.0842], ["Ir", "2n", 0.298, 0.5, 0.4167], ["Ir", "2n", 0.3875, 0.5, 0.7477]], "relaxed_in": "r²SCAN", "starting_structure": "a calculated one from the Alexandria database"}, "values": {"plasma_frequency_eV": 3.57, "rms_fermi_velocity_1e5_m_per_s": 2.44, "resistivity_times_mean_free_path_1e-16_ohm_m2": 10.5, "lowest_plasma_frequency_eV": 2.25, "highest_plasma_frequency_eV": 5.25, "resistivity_times_mean_free_path_along_best_axis_1e-16_ohm_m2": 5.32, "resistivity_times_mean_free_path_along_worst_axis_1e-16_ohm_m2": 23.2}, "ground_state": {"method": "r²SCAN", "program": "dft", "energy_above_hull_meV_per_atom": 52, "magnetic_order": "antiferromagnetic"}, "notes_on_the_results": {"notes": ["The plasma frequency is 5.25 eV along b, 2.40 at 18° from [101] and 2.25 at 32° from a, with a root mean square of 3.57. On their own k-mesh, these sums have 1.04 states per eV and atom at the Fermi level.", "The resistivity times λ is 5.32 × 10⁻¹⁶ Ω m² along b, 18.8 at 16° from the normal to the ab plane and 23.2 at 16° from a, with a harmonic mean of 10.5.", "The remaining notes are on the crystal's structure and ground state.", "Another structure of this formula, one from the Materials Project in space group P-6m2, lies 41 meV per atom below the crystal."]}, "run_times": {"this_property": ["r²SCAN single point with band energies, 38 runs (24 atoms, 270 k-points, spin-polarised): from 89 s (bands at 78 k-points) to 3.4 min (bands at 216 k-points) on 16 vCPUs (Intel Xeon), summing to 93 min.", "BoltzTraP2, band interpolation and Boltzmann transport, 4 runs (24 atoms, 58 bands): from 10 s (189 irreducible k-points) to 30 s (1,422 irreducible k-points) on 4 vCPUs (AMD EPYC), summing to 69 s.", "BoltzTraP2, band interpolation and Boltzmann transport (24 atoms, 58 bands, 3,901 irreducible k-points): 70 s on 32 vCPUs (AMD EPYC).", "Together these used 25 vCPU-hours."]}}